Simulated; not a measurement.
{"formula": "Li2O", "space_group": "Fm-3m", "property": "shifts of the vibrations at Γ with pressure", "method": {"name": "harmonic modes at Γ, from force constants by perturbation theory in r²SCAN, in cells with 2% less and more volume, with the shape and atoms relaxed", "program": "The DFT code, with our own scripts for the modes and their slopes", "known_error": "In our tests on 14 insulators without moments, half of 62 measured slopes, all under 10 cm⁻¹ per GPa, were met within 0.4, and nine in ten within 1.1."}, "notes": ["A Grüneisen parameter is −d ln ν/d ln V, and a slope is that times the frequency over the bulk modulus, both at zero pressure and 0 K.", "Polar modes are taken at their transverse frequencies.", "In our tests, two codes' Grüneisen parameters differed by up to 0.15 for lines above 170 cm⁻¹, and mostly by up to 0.4 for those from 90 to 150, and none under 90 was compared.", "The remaining notes are on the crystal's structure and ground state.", "The gap in r²SCAN is typically 20 to 30% too narrow, by our tests."], "structure": {"cell": {"a": 4.573}, "sites": [["Li", "8c", 0.25, 0.25, 0.25], ["O", "4a", 0, 0, 0]], "relaxed_in": "r²SCAN", "starting_structure": "a measured one from the Crystallography Open Database"}, "values": {"highest_mode_slope_cm-1_per_GPa": 6.9, "highest_mode_gruneisen_parameter": 1.1, "least_gruneisen_parameter_of_modes_from_50_cm-1": 1.1, "modes": [{"frequency_cm-1": 459, "symmetry": "T1u", "allowed_in": "infrared", "gruneisen_parameter": 1.84, "slope_cm-1_per_GPa": 9.7, "kinetic_energy_and_motion": "Li 54%, O 46%; stretches Li–O"}, {"frequency_cm-1": 546, "symmetry": "T2g", "allowed_in": "Raman", "gruneisen_parameter": 1.1, "slope_cm-1_per_GPa": 6.9, "kinetic_energy_and_motion": "Li 100%"}], "bulk_modulus_GPa": 87}, "measured": ["The measured highest Raman-active phonon that isn't an LO mode is about 520 cm⁻¹, by Raman spectroscopy (Raji-Adefila et al., arXiv:2306.08735, 2023).", "A measured frequency includes anharmonicity, which a harmonic one leaves out, and a mode that the measurement doesn't see can lie higher.", "Measured: bulk modulus 89 GPa (room temperature or extrapolated to static limit).", "Measured: bulk modulus 82 GPa (300 K, from elastic constants by inelastic neutron scattering).", "Measured: bulk modulus 90 GPa (anti-fluorite)."], "ground_state": {"method": "r²SCAN", "program": "dft", "energy_above_hull_meV_per_atom": 0, "magnetic_order": "none"}, "notes_on_the_results": {"notes": ["A separate calculation of its harmonic spectrum, by frozen waves, found no imaginary mode at its own wavevectors."]}, "run_times": {"this_property": ["r²SCAN relaxation in a fixed cell, 3 runs (3 atoms, 12×12×12 k-mesh, 1 step): 2 to 4 s each on 4 vCPUs (Intel Xeon), summing to 10 s.", "r²SCAN DFPT Γ-point phonons with their ground state, 3 runs (3 atoms, 7×7×7 k-mesh): 2 s each on 4 vCPUs (AMD EPYC), summing to 6 s.", "Together these used 64 vCPU-seconds."]}}